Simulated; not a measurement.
{"formula": "Bi2O3", "space_group": "P2_1/c", "property": "sound speeds, the Debye temperature, and rough estimates of the thermal conductivity", "method": {"name": "Christoffel's equation for sound, starting from the crystal as relaxed in vdW-DF3-opt2", "program": "VASP 6.6.1", "run_in": "vdW-DF3-opt2", "by_quantity": ["Debye temperature, longitudinal speed of sound, transverse speed of sound: vdW-DF3-opt2, from the elastic constants"], "in_general": "The elastic constants, from strained cells in the ground state's own method, give the speeds and the Debye temperature. Cahill's model gives the conductivity of a glass, and Slack's formula a rough one for the crystal, with no scattering calculated and the anharmonicity guessed from Poisson's ratio. In our test on 51 measured crystals, with r²SCAN's elastic constants, Slack's was typically off by a factor of 2.6, either way. The ground state's own program gives the stresses. Our own scripts fit the elastic constants to them, and apply the published formulas."}, "structure": {"cell": {"a": 5.902, "b": 8.112, "c": 7.461, "beta": 112.39}, "sites": [["Bi", "4e", 0.0226, 0.188, 0.3669], ["Bi", "4e", 0.4608, 0.544, 0.7244], ["O", "4e", 0.229, 0.5333, 0.9858], ["O", "4e", 0.2642, 0.5514, 0.3762], ["O", "4e", 0.2772, 0.2043, 0.2068]], "relaxed_in": "vdW-DF3-opt2", "starting_structure": "a measured one from the Crystallography Open Database"}, "values": {"longitudinal_sound_speed_of_a_polycrystal_in_km/s": 3.41, "shear_sound_speed_of_a_polycrystal_in_km/s": 1.85, "Debye_mean_of_the_sound_speeds_in_km/s": 2.04, "highest_sound_speed_in_any_direction_in_km/s": 4.04, "lowest_sound_speed_in_any_direction_in_km/s": 1.4, "acoustic_impedance_of_a_polycrystal_in_MRayl": 31.9, "Debye_temperature_from_the_elastic_constants_in_K": 238, "least_lattice_thermal_conductivity_at_300_K_by_Cahill's_model_in_W/(m_K)": 0.58, "lattice_thermal_conductivity_at_300_K_by_Slack's_formula_in_W/(m_K)": 1.5}, "notes_on_the_results": {"notes": ["Sound, from the elastic constants by VASP's vdW-DF3-opt2: in a polycrystal 3.41 km/s lengthwise and 1.85 in shear, from a bulk modulus of 65.9 GPa, a shear modulus of 32.2 GPa and a density of 9.37 g/cm³. Its acoustic impedance is 31.9 MRayl.", "The three waves' speeds in km/s are 3.46, 2.19 and 1.88 along a; 2.96, 2.27 and 1.65 along b; 3.66, 1.88 and 1.65 along c. Over all directions they range from 1.40 to 4.04.", "Debye temperature: 238 K, from a mean speed of 2.04 km/s, which is over the single crystal's directions and weights the slowest waves most.", "Cahill's model gives 0.58 W/(m K) at 300 K for the conductivity that its lattice would have as a glass, which is roughly the least that it could have.", "Slack's formula gives 1.5 W/(m K) at 300 K, for 20 atoms in the primitive cell and a Grüneisen parameter of 1.71, which is only guessed from Poisson's ratio, 0.29. No scattering of phonons was calculated."]}, "run_times": {"this_calculation": ["The learned potential PET-OMat, finite-difference Hessian to precondition DFT's relaxation, 9 runs (20 atoms): 9 to 13 s each on 4 vCPUs (Intel Xeon), summing to 98 s.", "VASP, vdW-DF3-opt2 relaxation in a fixed cell for the elastic constants, 9 runs (20 atoms, 60 k-points): from 3.5 min (2 steps) to 17 min (5 steps) on 32 vCPUs, summing to 67 min.", "Together these used 36 vCPU-hours."]}}